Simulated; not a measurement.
{"formula": "CsPb3Br7", "space_group": "C2/m", "property": "refractive index and optical absorption", "method": {"name": "r²SCAN with spin–orbit coupling, by independent particles, with the shift that would give HSE06's gap without the coupling, and without excitons, local fields or phonons", "program": "dft", "known_error": "In our tests it missed 15 measured gaps of compounds of Tl, Pb or Bi by 0.4 eV on average, mostly too low, and eight refractive indices were 4% too high."}, "notes": ["Each transition is smeared by 0.1 eV, which limits how well an onset is placed.", "In our tests on five halides of Tl or Pb, HSE06's gap with the coupling was 0.4 to 1.0 eV narrower than the measured one.", "The remaining notes are on the crystal's structure and ground state.", "Without spin–orbit coupling, the gap in r²SCAN+rVV10 of a halide of Tl or Pb is typically about 10% too narrow.", "With spin–orbit coupling a gap in r²SCAN+rVV10 is usually too narrow, so it needn't be nearer the real one than the gap without."], "values": {"refractive_index_at_long_wavelengths": 2.27, "electronic_permittivity": 5.16, "refractive_index_at_589_nm": 2.46, "refractive_index_at_589_nm_by_polarisation": {"at 30° from c": 2.37, "at 44° from a": 2.4, "along b": 2.61}, "birefringence_at_long_wavelengths": 0.144, "birefringence_at_589_nm": 0.234, "abbe_number": 7.2, "onset_of_direct_absorption_at_1_per_μm_eV": 2.85, "onset_above_band_gap_eV": 0.05, "onset_of_direct_absorption_at_10_per_μm_eV": 3.04, "direct_absorption_at_589_nm_per_μm": 0, "efficiency_of_an_ideal_solar_cell_0.5_μm_thick_by_direct_absorption_percent": 6.2}, "structure": {"cell": {"a": 9.438, "b": 11.027, "c": 7.437, "beta": 104.06}, "sites": [["Cs", "2a", 0, 0, 0], ["Pb", "2b", 0, 0.5, 0], ["Pb", "4h", 0, 0.2728, 0.5], ["Br", "2c", 0, 0, 0.5], ["Br", "4i", 0.3453, 0, 0.3062], ["Br", "8j", 0.1847, 0.2985, 0.2178]], "relaxed_in": "r²SCAN+rVV10", "starting_structure": "a calculated one from the Alexandria database"}, "ground_state": {"method": "r²SCAN+rVV10", "program": "dft", "energy_above_hull_meV_per_atom": 44, "magnetic_order": "none"}, "notes_on_the_results": {"notes": ["Every transition is moved up by 0.41 eV, which without the coupling would make the least direct gap 3.40 eV, as in HSE06. The coupling narrows r²SCAN's least direct gap by 0.56 eV, to 2.42 eV, which the shift makes 2.84 eV. It narrows r²SCAN's band gap by 0.50 eV, and the same change turns the 3.31 eV in HSE06 into 2.81 eV.", "Some polarisation reaches 1 per μm at 2.84 eV, and at 2.93 eV all of them do, a spread of 0.10 eV. The first polarisation lies along b and the last at 24° from a, 90° apart.", "Up to 10 eV, the mean ε₂, smoothed by 0.1 eV, has peaks of 3.8 at 3.3 eV, 6.5 at 4.1 eV and 6.1 at 5.0 eV.", "Sunlight (AM1.5G) offers 3.1 mA/cm² above the band gap of 2.81 eV, of which a film 500 nm thick on a mirror, with no reflection at its front, absorbs 2.7. With only the radiative loss of a perfect absorber with that gap, a film's efficiency would be 6.2%.", "Without the coupling, by the same functional and shift, absorption would reach 1 per μm at 3.40 eV, which is 0.09 eV above its band gap of 3.31 eV; the spread between polarisations would be 0.29 eV; the index at 589 nm would be 2.32; the Abbe number would be 12.7; a film's efficiency would be 1.6%."]}, "run_times": {"this_property": ["r²SCAN single point, 2 runs (11 atoms): 12 s (24 k-points) and 28 s (5×5×5 k-mesh) on 4 vCPUs (Intel Xeon).", "r²SCAN single point with band energies, 2 runs (11 atoms, 24 k-points): 11 s (bands at 74 k-points) and 12 s (bands at 58 k-points) on 16 vCPUs (Intel Xeon).", "r²SCAN single point with band energies (11 atoms, 24 k-points, bands at 44 k-points): 31 s on 4 vCPUs (Intel Xeon).", "HSE06 single point with band energies (11 atoms, 24 k-points, bands at 5 k-points): 14 s on 16 vCPUs (AMD EPYC).", "r²SCAN+SOC single point with band energies (11 atoms, 24 k-points, with a search for the band edges over many further k-points): 16 s on 16 vCPUs (Intel Xeon).", "r²SCAN+SOC single point with independent-particle optics (11 atoms, 45 k-points, 1,215-point k-mesh for the optics, 230 bands): 16 min on 16 vCPUs (Intel Xeon).", "r²SCAN single point with independent-particle optics (11 atoms, 45 k-points, 1,215-point k-mesh for the optics, 115 bands): 46 s on 16 vCPUs (AMD EPYC).", "r²SCAN single point with independent-particle optics (11 atoms, 45 k-points, 115 bands, k·p interpolation between the k-points): 1.8 min on 4 vCPUs (Intel Xeon).", "Together these used 4.9 vCPU-hours."]}}